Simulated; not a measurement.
{"formula": "CaPdZnGa", "space_group": "R3m", "property": "optical response and colour of a metal", "method": {"name": "r²SCAN", "program": "dft", "known_error": "In our tests on 21 metals, its reflectance near 633 nm missed the measured one by 4 percentage points in the median, but by 19 to 28 in copper, TiN and AuAl₂, and in an earlier test by 38 in VN."}, "notes": ["The spectrum is that of independent particles, without local fields or spin–orbit coupling. The free electrons' damping isn't calculated, but taken as 0.1 eV. The transitions between bands are smeared by 0.1 eV, and their lifetimes, which would smooth peaks and dips, are left out.", "A reflectance is a flat surface's at normal incidence, and the colour is that of its mirror reflection in daylight. They and ε are means over polarisations. The film is free-standing and has that mean ε, and the sunlight is AM1.5G. The sphere is far smaller than the wavelength, and a value for a range is a mean over photon energy.", "The lowest plasmon is taken as the first energy at which ε₁ rises through zero with an ε₂ under 2, or under 5 if that zero is sharp. The strongest peak of energy loss can lie far higher. Over 8 eV ε₁ often grazes zero, so the plasmon can be many eV wide, and another zero could have counted. Its energy hasn't been tested against measurement."], "structure": {"cell": {"a": 4.354, "c": 15.138}, "sites": [["Ca", "3a", 0, 0, 0], ["Pd", "3a", 0, 0, 0.1919], ["Zn", "3a", 0, 0, 0.8025], ["Ga", "3a", 0, 0, 0.5317]], "relaxed_in": "r²SCAN", "starting_structure": "a calculated one from the Alexandria database"}, "values": {"unscreened_plasma_energy_of_free_electrons_eV": 5.69, "least_unscreened_plasma_energy_over_polarisations_eV": 3.16, "polarisation_of_plasmon_and_onset": "across c", "lowest_plasmon_eV": 12.16, "interband_onset_eV": null, "reflectance_percent": {"450 nm": 43, "550 nm": 66, "633 nm": 72, "650 nm": 72}, "permittivity_at_633_nm": {"ε1": -10, "ε2": 8.1}, "interband_ε2": {"0.5 eV": 55, "0.75 eV": 31, "1 eV": 25, "1.25 eV": 15, "1.5 eV": 11, "2 eV": 7.2, "3 eV": 4.4, "5 eV": 5.5}, "plasmonic_quality_−ε1/ε2_at_633_nm": 1.3, "colour_CIELAB": {"L*": 84, "a*": 0, "b*": 20, "C*": 20}, "sunlight_absorbed_by_an_opaque_piece_percent": 32, "daylight_through_a_10_nm_film_percent": 51, "width_of_hyperbolic_range_eV": 0.0, "absorption_of_a_small_sphere_in_water_um2_per_um3": {"400 to 700 nm": 39, "700 to 1350 nm": 4.6}, "mean_interband_ε2_from_800_to_2500_nm": 25}, "ground_state": {"method": "r²SCAN", "program": "dft", "energy_above_hull_meV_per_atom": 77, "magnetic_order": "none"}, "notes_on_the_results": {"notes": ["The free electrons' plasma energy is 5.69 eV (6.6 across c and 3.2 along c). The plasmon is given for light polarised across c, where the crystal conducts best. That polarisation's ε₁ first rises through zero at 3.24 eV, but with an ε₂ of 3.7 that is too damped to count as a plasmon. With such a loss a zero counts only if its width is under a fifth of its energy, and this one's width is 0.73 eV. The lowest zero that is sharp, or has little loss, is the plasmon at 12.16 eV.", "Up to 8 eV, the mean ε₂ of the transitions between bands has local peaks of 8.4 at 4.3 eV and 3.8 at 7.0 eV. For light polarised across c, the ε₂ of the transitions between bands is already over 1 at 0.3 eV, the lowest energy that is looked at, so no onset is given. A clear window, in which it stays under 1 just above the plasmon, is looked for only where the plasmon lies under 5 eV.", "At 633 nm, by axis, ε is −13 + 6.5i across c and −5.8 + 11i along c. Depending on the polarisation, it reflects 79% across c and 57% along c, a contrast of 22 points.", "Between 0.5 and 5 eV, a small sphere of it in water absorbs with its most prominent peak at 3.08 eV, where its cross-section for each volume is 63 μm² per μm³ and ε is −2.0 + 3.8i for the polarisation that absorbs most. By 5 eV that cross-section has risen further, to 85. The sphere's plasmon needs ε₁ near −3.5 and a small ε₂.", "From 4.27 eV to 5.52 eV, ε₁ is negative for one polarisation and positive for another, and that is the widest of several such stretches. But to count as hyperbolic it has to be larger in size than ε₂ in both, and no such range is 0.05 eV wide. Within that stretch it comes nearest at 5.36 eV, where ε is −2.7 + 4.6i across c and 1.3 + 4.8i along c."]}, "run_times": {"this_property": ["r²SCAN single point with independent-particle optics (4 atoms, 700 k-points, 175-point k-mesh for the optics, 63 bands, k·p interpolation between the k-points): 36 s on 4 vCPUs (AMD EPYC)."]}}